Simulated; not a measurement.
{"material": "perovskite SrTiO₃, as a (001) film clamped to the lattice of LaNiO₃", "wanted": "its permittivity, soft modes and gap, as a capacitor's dielectric", "series": ["perovskite SrTiO₃, as a (001) film clamped to the lattice of an electrode: the electrode changes", "perovskite SrTiO₃, as a (hkl) film clamped to the lattice of LaNiO₃: the film's plane changes", "perovskite ATiO₃, as a (001) film clamped to the lattice of LaNiO₃: A changes"], "method": "Plane-wave PAW DFT in VASP 6.6.1 (a patched build, r10), at 0 K and without spin, in a neutral periodic cell, Sr₄Ti₄O₁₂. It has a cutoff of 600 eV, mostly the GW potentials, a correction for Pulay stress, and 16 k-points, moved a quarter of a step off Γ. The learned potential PET-MAD searched for distortions from 34 shaken starts, in 2 orientations, and PBEsol relaxed its lowest 3 minima and went on from the lowest. Each functional relaxed the atoms and the lattice itself, and went on downhill wherever a vibration at Γ was unstable, alone or with a strain, whose stiffness was taken from the learned potential. So only distortions with this cell's period were tried. The film is a bulk cell with no surfaces, which can stretch and shear out of its plane. Its strain is counted from the stress-free cell's lattice in the same functional, made cubic at its own volume, and is positive in tension. The electrode gives only its lattice, which is relaxed in that functional without spin. The misfit is between the two crystals' lattices, each averaged to its ideal phase's symmetry. Force constants are by central differences: along all 57 directions in PBEsol, and along the soft and polar ones (14 in r²SCAN+rVV10 and 14 in the LDA) in the others, with PBEsol's between the rest. Optical permittivities and Born charges are by perturbation theory, which VASP doesn't have for meta-GGAs. So each permittivity that is labelled r²SCAN+rVV10 has that functional's structure and forces, but PBEsol's optical part and Born charges on that structure. For fields of 1 MV/cm, the atoms are relaxed at fixed strain under the field's forces on their zero-field Born charges, with the symmetry that the field leaves. Gaps are on a finer mesh through Γ. A hybrid's is for the r²SCAN+rVV10 structure, as PBEsol's gap there plus the hybrid's change from it on a coarse mesh. The dielectric-dependent hybrid is PBE0 with its share of exact exchange set to 1 over PBEsol's mean optical permittivity there.", "definitions": "Permittivities are relative and at fixed strain, for one domain with classical ions at 0 K, and have no part from moving walls, hopping defects or carriers. a, b and c are the conventional axes of the ideal perovskite structure, as this cell deforms them. Where it shears them, values along a, b and c are along the three perpendicular directions that lie nearest to them. A mean is a third of the trace. A numerical range is for every force constant being 0.1 eV/Å² stiffer or softer, and a permittivity is given as over a value where a direction that carries a dipole is too flat to resolve. The permittivity between two fields is the change in electric displacement over the change in field, each applied to the relaxed cell. An axis's soft mode is the lowest transverse vibration that gives at least a tenth of the ions' permittivity along it, or else the one that gives most. Where several give about a tenth, a slight change in the forces can change which that is. Even with no strain, a film's plane can split equal vibrations, and so their share. A negative frequency is an imaginary one. A polar distortion is one that allows a polarisation which the ions on their ideal sites wouldn't, and may be only a dopant's off-centring. Shifts are from the nearest ideal sites, less the anions' mean shift. Their polarisation has no part from the electrons, and includes that of the atoms that move around a dopant or vacancy, which isn't ferroelectricity. Space groups hold within 0.012 Å, and coordinations are Hoppe's effective ones. A cell's framework is the bonds of the cations on Ti's sites, up to 1.3 times each one's mean length. The cell counts as its phase while it keeps most of the ideal framework's bonds, gains few others, and keeps roughly its shape, so it may be tilted, distorted, or rebuilt around a dopant.", "known_errors": ["Against measurements, where the first method is judged by marks that were set beforehand. In these checks alone, a cell with any polar distortion counts as having a 1/ε of 0, since none of the measured crystals is ferroelectric.", "1/ε of titanates and KTaO₃ at room temperature, in r²SCAN+rVV10, PBEsol and the LDA: 5 values are off by a mean 46%, 61% and 32%, or with signs −43%, −61% and −12% (mark 20%). That misses. Scored again afterwards, with each polar cell's own permittivity: 5 values are off by a mean 36%, 42% and 32%, or with signs −33%, −41% and −12%.", "1/ε of rutile, titanates and BaZrO₃ under 50 K, in r²SCAN+rVV10, PBEsol and the LDA: 6 values are off by a mean 32%, 49% and 31%, or with signs −27%, −49% and −2.7% (mark 20%). That misses.", "1/ε between undoped oxides or their axes, in r²SCAN+rVV10, PBEsol and the LDA: 20 changes are off by 23%, 24% and 26% of their mean size (mark 50%); the sign is right in 20, 20 and 20 of 20 (mark 80%). That passes. Scored again afterwards, with each polar cell's own permittivity: 20 changes are off by 24%, 26% and 26% of their mean size; the sign is right in 20, 19 and 20 of 20.", "Whether a crystal, alloy or strained film is ferroelectric when cold, in r²SCAN+rVV10, PBEsol and the LDA: it's right in 17, 15 and 17 of 19 (mark 80%). That passes.", "Anatase's soft mode under strain, with no measurement on strained rutile, in r²SCAN+rVV10, PBEsol and the LDA: 3 changes are off by 113%, 121% and 62% of their mean size (mark 50%); the sign is right in 3, 3 and 3 of 3 (mark 100%). That misses.", "SrTiO₃'s permittivity between ±1 MV/cm at room temperature, from a fit that is probably extrapolated, and which of two directions in rutile a field lowers more, in r²SCAN+rVV10, PBEsol and the LDA: 1 value is off by 39%, 54% and 17%, or with signs 39%, 54% and 17% (mark 30%); the sign is right in 1, 1 and 1 of 1 (mark 100%). That misses.", "Undoped oxides' soft modes at room temperature, in r²SCAN+rVV10, PBEsol and the LDA: 11 values are off by a mean 17%, 27% and 15%, or with signs −14%, −27% and −9% (mark 15%). That misses.", "Lattice constants from rutile to RuO₂, IrO₂ and SnO₂, in r²SCAN+rVV10, PBEsol and the LDA: 6 changes are off by 10%, 17% and 16% of their mean size (mark 20%); the sign is right in 6, 6 and 6 of 6 (mark 100%). That passes.", "Undoped oxides' lattice constants at room temperature, in r²SCAN+rVV10, PBEsol and the LDA: 12 values are off by a mean 0.2%, 0.3% and 1.2%, or with signs −0.2%, −0.3% and −1.2% (mark 0.5%). That passes.", "Undoped oxides' optical permittivity, which for the first method is PBEsol's on its structure, in r²SCAN+rVV10, PBEsol and the LDA: 7 values are off by a mean 15%, 16% and 15%, or with signs 15%, 16% and 15% (mark 10%). That misses.", "Undoped oxides' gaps, mostly optical ones, in HSE06, the dielectric-dependent hybrid, r²SCAN+rVV10, PBEsol and the LDA: 18 values are off by a mean 8%, 6%, 29%, 42% and 40%, or with signs −2.6%, 3.0%, −29%, −42% and −40% (mark 10%); 11 changes are off by 38%, 20%, 38%, 48% and 43% of their mean size (mark 50%); the sign is right in 10, 11, 10, 9 and 10 of 11 (mark 80%). That passes.", "Undoped SrTiO₃ is slightly ferroelectric here in r²SCAN+rVV10 and PBEsol, but not in the LDA, so a change that undoes this can raise its permittivity. The real crystal isn't polar even when cold, because of its ions' quantum motion, which is left out here.", "A ferroelectric cell's permittivity is that of one frozen domain. So a dopant or strain that makes it more polar can lower it here, and yet raise it at room temperature, by bringing the Curie point nearer. No such permittivity has a check against measurements.", "A finer k-mesh moved a soft mode's force constant by up to 0.1 eV/Å² in rutile, anatase and SrTiO₃, which is about 3% of a permittivity of 100, and 30% of one of 1,000. Equivalent axes can differ by as much. Four cases were repeated whole on finer meshes, which moved their gaps by under 1%.", "In the first 63 repeats in Quantum ESPRESSO, with other potentials, PBEsol's 1/ε differed by a median 3%. Soft crystals differed more: KTaO₃'s permittivity was about 330 here and 2,500 there, and BaO's 109 and 75.", "The learned potential slightly favours polar forms. Of the first 135 cells that were searched again from another seed, two ended lower, by 1 and 4 meV per formula unit. "], "doubts": ["Some of these results are doubtful; see the notes after them."], "static_permittivity_normal_to_the_film": {"r²SCAN+rVV10": 48.4, "PBEsol": 44.0, "LDA": 64.6}, "static_permittivity_along_a_b_c": {"r²SCAN+rVV10": [90.2, 90.2, 48.4], "PBEsol": [98.3, 98.3, 44.0], "LDA": [81.1, 81.1, 64.6]}, "mean_static_permittivity": {"r²SCAN+rVV10": 76.3, "PBEsol": 80.2, "LDA": 75.6}, "optical_permittivity_along_a_b_c": {"PBEsol on the r²SCAN+rVV10 structure": [6.22, 6.22, 5.67], "PBEsol": [6.2, 6.2, 5.63], "LDA": [6.29, 6.29, 5.86]}, "normal to the film": {"static_permittivity's_numerical_range": {"r²SCAN+rVV10": [47.3, 49.6], "PBEsol": [43.0, 45.0], "LDA": [62.9, 66.4]}, "permittivity_between_fields_of_±1_MV_per_cm": {"r²SCAN+rVV10": 51.0, "PBEsol": 45.1, "LDA": 295}, "polarisation_gained_in_each_field_uC_per_cm2": {"r²SCAN+rVV10": [3.8, 5.05], "PBEsol": [3.48, 4.32], "LDA": [4.71, 47.27]}, "energy_stored_in_each_field_J_per_cm3": {"r²SCAN+rVV10": [1.83, 2.72], "PBEsol": [1.68, 2.26], "LDA": [2.23, 2.35]}}, "soft_mode_along_a_b_c_per_cm": {"r²SCAN+rVV10": [155, 155, 144], "PBEsol": [100, 100, 148], "LDA": [155, 155, 165]}, "its_share_of_the_ions'_permittivity": {"r²SCAN+rVV10": [0.17, 0.17, 0.3], "PBEsol": [0.13, 0.13, 0.35], "LDA": [0.14, 0.14, 0.56]}, "the_cell's_lowest_and_highest_optical_vibration_per_cm": {"PBEsol": [100, 841]}, "gap_eV": {"r²SCAN+rVV10": 2.6, "PBEsol": 2.23, "LDA": 2.27, "HSE06": 3.74, "dielectric-dependent hybrid": 3.71}, "dielectric-dependent_hybrid's_share_of_exact_exchange": 0.166, "space_group": {"r²SCAN+rVV10": "I4cm, with a polar distortion", "PBEsol": "I4cm, with a polar distortion", "LDA": "I4cm, with a polar distortion"}, "a_b_c_A": {"r²SCAN+rVV10": [3.806, 3.806, 4.002], "PBEsol": [3.796, 3.796, 4.006], "LDA": [3.759, 3.759, 3.957]}, "angles_deg": {"r²SCAN+rVV10": [90.0, 90.0, 90.0], "PBEsol": [90.0, 90.0, 90.0], "LDA": [90.0, 90.0, 90.0]}, "volume_per_formula_unit_A3": {"r²SCAN+rVV10": 57.96, "PBEsol": 57.71, "LDA": 55.91}, "mean_polar_shift_of_Ti_along_a_b_c_A": {"r²SCAN+rVV10": [0.0, 0.0, 0.12], "PBEsol": [0.0, 0.0, 0.129], "LDA": [0.0, 0.0, 0.097]}, "polarisation_of_the_ions'_shifts_by_formal_charges_uC_per_cm2": {"r²SCAN+rVV10": 17.2, "PBEsol": 18.5, "LDA": 14.1}, "mean_angle_at_the_anions_that_join_octahedra_deg": {"r²SCAN+rVV10": 169.2, "PBEsol": 168.0, "LDA": 167.6}, "as_a_film": {"normal_along_a_b_c": [0.0, 0.0, 1.0], "electrode's_a_A": {"r²SCAN+rVV10": [3.806], "PBEsol": [3.796], "LDA": [3.759]}, "strain_of_a_that_sets_the_plane_percent": {"r²SCAN+rVV10": [-2.35], "PBEsol": [-2.5], "LDA": [-2.46]}, "mean_stress_in_the_plane_GPa": {"r²SCAN+rVV10": -7.1, "PBEsol": -6.6, "LDA": -7.6}, "energy_over_the_stress-free_cell_meV_per_formula_unit": {"r²SCAN+rVV10": 56.8, "PBEsol": 53.3, "LDA": 60.1}}, "what_explains_them_in_r²SCAN+rVV10": {"by_element": {"Sr": {"mean_bond_A": 2.693, "shortest_bond_A": 2.546, "coordination": 10.9, "largest_shift_A": 0.07, "mean_PBEsol_born_charge_along_a_b_c_e": [2.5, 2.5, 2.64]}, "Ti": {"mean_bond_A": 1.929, "shortest_bond_A": 1.875, "coordination": 5.7, "largest_shift_A": 0.12, "mean_PBEsol_born_charge_along_a_b_c_e": [7.21, 7.21, 5.98]}, "O": {"largest_shift_A": 0.24, "mean_PBEsol_born_charge_along_a_b_c_e": [-3.24, -3.24, -2.87]}}, "framework's_bonds": {"ideal": 24, "lost": 0, "new": 0}, "valence_edge": {"over_the_mean_potential_at_the_oxygen_cores_eV": 122.15, "elements'_shares": {"O": 0.96}}, "conduction_edge": {"over_the_mean_potential_at_the_oxygen_cores_eV": 124.75, "elements'_shares": {"Ti": 0.95}}}, "changes": {"from": "perovskite SrTiO₃, as a (001) film at 0% biaxial strain", "1000 over the static permittivity normal to the film": {"r²SCAN+rVV10": 19.1, "PBEsol": 19.1, "LDA": 13.8, "methods_agree_on_the_sign": "yes"}, "1000 over the mean static permittivity": {"r²SCAN+rVV10": 11.0, "PBEsol": 8.5, "LDA": 12.7, "methods_agree_on_the_sign": "yes"}, "the permittivity between fields of ±1 MV/cm normal to the film": {"r²SCAN+rVV10": -196.0, "PBEsol": -212.9, "LDA": 48.0, "methods_agree_on_the_sign": "no"}, "the gap, in eV": {"r²SCAN+rVV10": 0.2, "PBEsol": 0.11, "LDA": 0.31, "HSE06": 0.23, "dielectric-dependent hybrid": 0.27, "methods_agree_on_the_sign": "yes"}}, "r²SCAN+rVV10_structure": {"cell_A": [[3.806, 3.806, 0.0], [3.806, -3.806, 0.0], [0.0, 0.0, -8.003]], "fractional_positions": {"Sr": "0.0000 0.0000 0.4958; 0.0000 0.0000 0.9958; 0.5000 0.5000 0.4958; 0.5000 0.5000 0.9958", "Ti": "0.0000 0.5000 0.7398; 0.0000 0.5000 0.2398; 0.5000 0.0000 0.7398; 0.5000 0.0000 0.2398", "O": "0.0000 0.5000 0.5056; 0.0000 0.5000 0.0056; 0.2180 0.2180 0.7544; 0.5000 0.0000 0.5056; 0.2820 0.2820 0.2544; 0.5000 0.0000 0.0056; 0.2820 0.7180 0.7544; 0.2180 0.7820 0.2544; 0.7180 0.2820 0.7544; 0.7820 0.7820 0.7544; 0.7820 0.2180 0.2544; 0.7180 0.7180 0.2544"}}, "notes_on_the_results": {"doubts": ["In the LDA a field of 1 MV/cm seems to switch the cell to another polarisation or form, which may even lie slightly lower, so the permittivity between the fields includes that jump, and may not be reversible.", "In r²SCAN+rVV10, PBEsol and the LDA the cell is polar, so its permittivity may be a frozen ferroelectric's, and far from that at room temperature."]}, "run_times": ["a search with the learned potential PET-MAD, 3 runs (20 atoms): 87 to 157 s each on 16 vCPUs (AMD EPYC).", "PBEsol relaxation in VASP, 7 runs (20 atoms): 123 to 2,521 s each on 16 vCPUs (AMD EPYC, Intel Xeon).", "PBEsol forces on displaced atoms in VASP, 3 runs (20 atoms): 1,006 to 1,289 s each on 16 vCPUs (AMD EPYC).", "r²SCAN+rVV10 relaxation in VASP, 6 runs (20 atoms): 293 to 6,905 s each on 16 vCPUs (AMD EPYC, Intel Xeon).", "PBEsol permittivity and Born charges by perturbation theory in VASP, 3 runs (20 atoms): 673 to 1,308 s each on 16 vCPUs (AMD EPYC).", "r²SCAN+rVV10 forces on displaced atoms in VASP, 6 runs (20 atoms): 566 to 840 s each on 16 vCPUs (AMD EPYC).", "r²SCAN+rVV10 relaxation under constant forces in VASP, 2 runs (20 atoms): 938 to 1,029 s each on 16 vCPUs (AMD EPYC).", "r²SCAN+rVV10 levels on a fine mesh in VASP (20 atoms): 306 s on 16 vCPUs (Intel Xeon).", "PBEsol relaxation under constant forces in VASP, 2 runs (20 atoms): 157 to 248 s each on 16 vCPUs (AMD EPYC).", "PBEsol levels on a fine mesh in VASP, 3 runs (20 atoms): 127 to 176 s each on 16 vCPUs (AMD EPYC, Intel Xeon).", "LDA relaxation in VASP, 3 runs (20 atoms): 284 to 3,350 s each on 16 vCPUs (AMD EPYC).", "LDA forces on displaced atoms in VASP, 4 runs (20 atoms): 135 to 435 s each on 16 vCPUs (AMD EPYC).", "LDA permittivity and Born charges by perturbation theory in VASP (20 atoms): 469 s on 16 vCPUs (Intel Xeon).", "LDA relaxation under constant forces in VASP, 2 runs (20 atoms): 147 to 378 s each on 16 vCPUs (Intel Xeon).", "LDA levels on a fine mesh in VASP (20 atoms): 117 s on 16 vCPUs (Intel Xeon).", "HSE06 single point in VASP, 2 runs (20 atoms): 371 to 482 s each on 32 vCPUs (AMD EPYC).", "dielectric-dependent hybrid single point in VASP (20 atoms): 348 s on 32 vCPUs (AMD EPYC)."]}